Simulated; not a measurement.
{"formula": "BaAl2S4", "space_group": "Cccm", "property": "lattice thermal conductivity", "of": {"temperature_K": 300}, "method": {"name": "the phonons' Boltzmann equation with three-phonon, four-phonon and isotope scattering, and wave-like tunnelling between branches, on forces from r²SCAN+rVV10", "program": "The DFT code, phono3py 4.13 and FourPhonon 1.3, with our own scripts for the force constants", "known_error": "In our test of r²SCAN near 300 K on 44 crystals that are bonded in three dimensions, it lay typically 13% above single crystals' measured values and 50% above polycrystals', and one in ten was off by a factor of 2."}, "notes": ["The crystal is taken as perfectly ordered, and any mixing of its elements on one kind of site, as in a solid solution, would usually lower the conductivity, and greatly if their masses differ widely.", "The conductivity is a mean over directions, for the perfect lattice as it is at 0 K, whether or not that survives to this temperature.", "The force constants were fitted to the forces in 100 randomly displaced supercells, with Born charges found by perturbation theory with r²SCAN.", "The strongest bonds set the cubic forces' share, which says little of a loosely held atom.", "The carriers' medians are weighted by the heat that each mode carries, and that of the free path needn't be the product of the other two. These medians follow whichever modes still carry the heat, so more scattering can raise them.", "The carriers' speed along a direction is only its part that way, and the figures that name no direction are of the mean.", "Branches are counted from the lowest at each wavevector.", "The phonons' mesh has 550 wavevectors, and a listed mode's share of the heat is that of all its equivalent wavevectors together. The modes nearest Γ also stand for the longer waves that the mesh misses, so their shares, and those of the lowest frequencies, depend on the mesh.", "Tunnelling between branches is in the conductivity, and is left out of the shares of the heat and of the medians.", "An element's sites are numbered in the order in which the structure lists them.", "Wavevectors q are in the reciprocal axes of the conventional cell.", "The remaining notes are on the crystal's structure and ground state.", "The gap in r²SCAN+rVV10 is typically 20 to 30% too narrow, by our tests."], "structure": {"cell": {"a": 5.913, "b": 10.923, "c": 10.963}, "sites": [["Ba", "4a", 0, 0, 0.25], ["Al", "8l", 0.0007, 0.2582, 0], ["S", "8k", 0.25, 0.25, 0.1562], ["S", "8l", 0.238, 0.9061, 0]], "relaxed_in": "r²SCAN+rVV10", "starting_structure": "a calculated one from the Alexandria database"}, "values": {"conductivity_W_per_m_K": 4.9, "conductivity_by_axis_W_per_m_K": {"a": 9.2, "b": 2.9, "c": 2.7}, "isotopically_pure_conductivity_W_per_m_K": 5.0, "conductivity_in_100_nm_grains_W_per_m_K": 3.5, "conductivity_by_axis_within_one_100_nm_grain_W_per_m_K": {"a": 6.9, "b": 2.0, "c": 1.7}, "frequency_below_which_heat_is_carried_in_100_nm_grains_cm-1": {"50%": 107, "90%": 272}, "percent_of_heat_by_the_lowest_three_branches_in_100_nm_grains": 27, "lattice_thermal_diffusivity_mm2_per_s": 3.5, "isochoric_heat_capacity_MJ_per_m3_K": 1.42, "heat_carriers": {"median_free_path_nm": 18, "median_speed_km_per_s": 2.6, "median_lifetime_ps": 6.5, "percent_of_heat_capacity_that_carries_half_the_heat": 3.0}, "heat_carriers_along_the_best_direction": {"median_speed_km_per_s": 2.9, "median_lifetime_ps": 5.1, "percent_of_heat_capacity_that_carries_half_the_heat": 2.9}, "heat_carriers_along_the_worst_direction": {"median_speed_km_per_s": 2.0, "median_lifetime_ps": 19, "percent_of_heat_capacity_that_carries_half_the_heat": 0.38}, "frequency_below_which_heat_is_carried_cm-1": {"50%": 78, "90%": 256}, "percent_of_heat_by_frequency_cm-1": {"0 to 50": 40, "50 to 100": 18, "100 to 150": 12, "150 to 200": 12, "200 to 250": 7, "250 to 300": 7, "over 300": 5}, "percent_of_heat_by_branch": {"1": 16, "2": 12, "3": 12, "4": 5, "5": 4, "6": 3, "7 to 42": 47}, "modes_that_carry_the_most_heat": [{"branch": 3, "at": "q = (1/11, 0, 0)", "equivalent_wavevectors": 2, "frequency_cm-1": 30, "speed_km_per_s": 5.3, "lifetime_ps": 73, "percent_of_heat": 2.8}, {"branch": 1, "at": "q = (1/11, 0, 0)", "equivalent_wavevectors": 2, "frequency_cm-1": 12, "speed_km_per_s": 2.4, "lifetime_ps": 310, "percent_of_heat": 2.4}, {"branch": 1, "at": "q = (0, 0, 1/5)", "equivalent_wavevectors": 2, "frequency_cm-1": 15, "speed_km_per_s": 2.3, "lifetime_ps": 220, "percent_of_heat": 2.0}, {"branch": 3, "at": "q = (1/11, 0, 1/5)", "equivalent_wavevectors": 4, "frequency_cm-1": 36, "speed_km_per_s": 4.1, "lifetime_ps": 39, "percent_of_heat": 1.8}, {"branch": 3, "at": "q = (1/11, 1/5, 0)", "equivalent_wavevectors": 4, "frequency_cm-1": 39, "speed_km_per_s": 4.6, "lifetime_ps": 24, "percent_of_heat": 1.4}, {"branch": 2, "at": "q = (1/11, 1/5, 0)", "equivalent_wavevectors": 4, "frequency_cm-1": 24, "speed_km_per_s": 2.8, "lifetime_ps": 64, "percent_of_heat": 1.4}, {"branch": 2, "at": "q = (1/11, 1/5, 1/5)", "equivalent_wavevectors": 8, "frequency_cm-1": 30, "speed_km_per_s": 2.7, "lifetime_ps": 35, "percent_of_heat": 1.3}, {"branch": 3, "at": "q = (0, 1/5, 0)", "equivalent_wavevectors": 2, "frequency_cm-1": 26, "speed_km_per_s": 4.2, "lifetime_ps": 41, "percent_of_heat": 1.3}], "heat_capacity_weighted_anharmonic_linewidth_percent_of_frequency": 1.4, "cubic_forces_at_classical_thermal_displacements_percent_of_harmonic": 17, "four_phonon_percent_of_heat_carrying_phonons_scattering": 7, "tunnelling_percent_of_conductivity": 3}, "ground_state": {"method": "r²SCAN+rVV10", "program": "dft", "energy_above_hull_meV_per_atom": 0, "magnetic_order": "none"}, "notes_on_the_results": {"notes": ["The conductivity would be 8% higher without four-phonon scattering, and unchanged in the relaxation-time approximation.", "Our own correction for the longest sound waves, which phono3py's mesh samples poorly, gives 9% of the conductivity.", "The grains' walls are taken to scatter every phonon. The conductivity in grains includes 0.14 W/(m K) of tunnelling, which was calculated again with the walls' scattering added to the modes' widths. The values by axis within one grain include tunnelling.", "By the fitted force constants, the lowest optical mode at Γ is 38 cm⁻¹, moving the atoms mostly along a, with 89% of its kinetic energy on Ba and 11% on S; and the lowest mode of the waves that double the cell, at q = (0, 0, 1/2), is 31 cm⁻¹, moving the atoms mostly along a, with 67% of its kinetic energy on Ba and 24% on S (13% on S2 and 12% on S1). Under 40 cm⁻¹ the fit can be off by tens of cm⁻¹, and can hide a weak instability. A mode can be low because its atoms are heavy, so these shares needn't show which atom is held most loosely.", "A separate calculation of its harmonic spectrum, by frozen waves, found no imaginary mode at its own wavevectors."]}, "run_times": {"this_property": ["Drawing of randomly displaced supercells: 2 s on 4 vCPUs (AMD EPYC).", "r²SCAN+rVV10 single point, 104 runs: from 7 s (56 atoms, 6 k-points) to 32 s (70 atoms, 2×2×2 k-mesh) on 16 vCPUs, summing to 22 min.", "r²SCAN DFPT permittivity and Born charges with their ground state (14 atoms, 32 k-points, further k-points of its own for the field's response): 9 s on 16 vCPUs (AMD EPYC).", "phono3py and FourPhonon, phonon Boltzmann transport with three-phonon scattering and randomly sampled four-phonon processes, after a fit of force constants to given forces (14 atoms, 550 three-phonon q-points): 5.8 min on 16 vCPUs (AMD EPYC).", "Together these used 7.5 vCPU-hours."]}}